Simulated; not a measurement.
{"formula": "CsK2Bi", "space_group": "Fm-3m", "property": "refractive index and optical absorption", "method": {"name": "r²SCAN with spin–orbit coupling, by independent particles, with the shift that would give HSE06's gap without the coupling, and without excitons, local fields or phonons", "program": "dft", "known_error": "In our tests it missed 15 measured gaps of compounds of Tl, Pb or Bi by 0.4 eV on average, mostly too low, and eight refractive indices were 4% too high."}, "notes": ["Each transition is smeared by 0.1 eV, which limits how well an onset is placed.", "The remaining notes are on the crystal's structure and ground state.", "The ground state's two gaps alone don't show whether spin–orbit coupling has inverted the bands.", "Without spin–orbit coupling, the gap in r²SCAN+rVV10 of a compound of Pb, Bi or Po can be far wider than the real one, as it is in PbTe and Bi₂Te₃.", "With spin–orbit coupling a gap in r²SCAN+rVV10 is usually too narrow, unless the bands are inverted, so it needn't be nearer the real one than the gap without."], "caution": "Some of these results are doubtful; see the notes after them.", "values": {"refractive_index_at_long_wavelengths": 2.87, "electronic_permittivity": 8.26, "refractive_index_at_589_nm": 3.35, "abbe_number": null, "onset_of_direct_absorption_at_1_per_μm_eV": 0.74, "onset_above_band_gap_eV": 0.1, "onset_of_direct_absorption_at_10_per_μm_eV": 1.58, "direct_absorption_at_589_nm_per_μm": 24, "efficiency_of_an_ideal_solar_cell_0.5_μm_thick_by_direct_absorption_percent": 19.3}, "structure": {"cell": {"a": 8.688}, "sites": [["Cs", "4a", 0, 0, 0], ["K", "8c", 0.25, 0.25, 0.25], ["Bi", "4b", 0.5, 0.5, 0.5]], "relaxed_in": "r²SCAN+rVV10", "starting_structure": "a calculated one from the Open Quantum Materials Database"}, "ground_state": {"method": "r²SCAN+rVV10", "program": "dft", "energy_above_hull_meV_per_atom": 0, "magnetic_order": "none"}, "notes_on_the_results": {"notes": ["Every transition is moved down by 0.04 eV, which without the coupling would make the least direct gap 1.07 eV, as in HSE06. The coupling narrows r²SCAN's least direct gap by 0.43 eV, to 0.68 eV, which the shift makes 0.64 eV. It narrows r²SCAN's band gap by 0.43 eV, and the same change turns the 1.07 eV in HSE06 into 0.64 eV.", "Up to 8 eV, the mean ε₂, smoothed by 0.1 eV, has a peak of 10 at 2.9 eV.", "Light of 589 nm lies above the direct gap, so the index there is the real part of a complex one, which we haven't tested and which can change fast with the wavelength. The index doesn't rise from 656 nm to 486, where it is 3.32 and 2.92, so it has no Abbe number.", "Sunlight (AM1.5G) offers 61.1 mA/cm² above the band gap of 0.64 eV, of which a film 500 nm thick on a mirror, with no reflection at its front, absorbs 57.2. With only the radiative loss of a perfect absorber with that gap, a film's efficiency would be 19.3%.", "Without the coupling, by the same functional and shift, absorption would reach 1 per μm at 1.12 eV, which is 0.05 eV above its band gap of 1.07 eV; at 589 nm the absorption would be 19 per μm and the index 3.39; a film's efficiency would be 30.3%."]}, "run_times": {"this_property": ["r²SCAN single point, 2 runs (4 atoms): 4 s (4×4×4 k-mesh) and 5 s (6×6×6 k-mesh) on 4 vCPUs (AMD EPYC).", "r²SCAN single point with band energies, 2 runs (4 atoms, 4×4×4 k-mesh): 5 s (bands at 2 k-points) and 6 s (bands at 32 k-points) on 4 vCPUs (AMD EPYC).", "HSE06 single point with band energies (4 atoms, 5×5×5 k-mesh, bands at 3 k-points): 11 s on 16 vCPUs (AMD EPYC).", "r²SCAN+SOC single point with band energies (4 atoms, 4×4×4 k-mesh, with a search for the band edges over many further k-points): 4 s on 16 vCPUs (AMD EPYC).", "r²SCAN+SOC single point with independent-particle optics (4 atoms, 6×6×6 k-mesh, 30×30×30 k-mesh for the optics, 98 bands): 99 s on 16 vCPUs (AMD EPYC).", "r²SCAN single point with independent-particle optics (4 atoms, 6×6×6 k-mesh, 30×30×30 k-mesh for the optics, 49 bands): 22 s on 16 vCPUs (Intel Xeon).", "r²SCAN single point with independent-particle optics (4 atoms, 5×5×5 k-mesh, 49 bands, k·p interpolation between the k-points): 15 s on 4 vCPUs (AMD EPYC).", "Together these used 39 vCPU-minutes."]}}